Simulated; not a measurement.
{"fragment": "Si3H8", "formula": "Si3H8", "covered_by": "Cl*, 10 in the cell, or 6.3 a nm²", "face": "PtSi(011)", "about": "Part of a network of reactions for the thermal atomic layer deposition of PtSi on itself. The slab was cut from the crystal at rev-vdW-DF2's lattice (a = 5.657, b = 3.626, c = 5.967 Å), and is 8.2 Å thick, with its lowest 50% of atoms held and Si outermost. In rev-vdW-DF2 it had the lowest surface energy of 37 endings of 9 low-index faces that aren't polar, each in its smallest cell, at chemical potentials midway between those of the film's equilibria with its two neighbouring solids. In rev-vdW-DF2's tests of this slab with Cl, CO and an adatom, a finer k-mesh than the energies' moved an energy of adsorption by up to 0.02 eV (1.4%), and more held layers by 0.11 eV (9.7%), where the percentages are of those energies' mean size.", "method": "Plane-wave PAW DFT in our DFT code. rev-vdW-DF2 made the structures and vibrations, from starts that learned potentials proposed, and r²SCAN+rVV10, optB88-vdW and RPBE are single points on those structures. optB88-vdW is close kin to rev-vdW-DF2, so their agreement shows little. RPBE has no dispersion, so it binds large fragments too weakly, to the slab and to each other. A star marks what is adsorbed. Energies are electronic, with no zero-point energy unless they say so. PET-MAD ran with D3 dispersion. The slab is Pt48Si48, with its lowest 48 atoms held, in a cell of 1.58 nm² by 27.5 Å, with a dipole correction. Its k-mesh is 2×2 shifted for structures and 2×2 shifted for energies, which are extrapolated from a Gaussian smearing of 0.2 eV. Each energy had a search for lower electronic states. rev-vdW-DF2's also tested for a magnet, and the other methods have spin only where it found one. In a bond or a structure the slab's atoms are marked (s) and the layer's (l), and z is from the slab's highest atom under the layer alone. Atoms count as bonded within 1.22 times the sum of their covalent radii plus 0.1 Å, and hollows of different stacking aren't told apart. Wavenumbers are with the slab held still, so by the reduced mass the stretch of a bond to one of its atoms is too low, by up to about half where that atom is much the lighter. The layer is held still too, so the stretch of a heavy atom's bond to one of its light atoms can be several times too low. The layer's copies are spectators, and whatever the equation names is added to them. Every structure has that same count, which stay whole on the slab but are arranged anew, and its energy is taken against the layer alone, as its own search arranged it, which needn't be the lowest way. What is added can squeeze the spectators into the rest of a small cell, which can cost more than on a wide face at this coverage. Only a metal atom that is added, bare or in a complex, may bond to spectators, and not if one of its ligands is their like. Any other bond to one counts as another species, and so as another step. Whether such a layer would form, or last at a process's temperature, isn't tested here.", "the_layer_alone_in_rev-vdW-DF2": {"copies_by_their_bonds": {"Cl to 1 Si": 8, "Cl to 1 Pt and 1 Si": 2}}, "known_errors": ["Against 9 binding energies of H, O and small molecules on Ru, Rh and Ir, derived from measurements, the mean absolute error was 0.33 eV (29% of the mean size) in rev-vdW-DF2, 0.49 (43%) in r²SCAN+rVV10, 0.33 (29%) in optB88-vdW and 0.29 (25%) in RPBE. In rev-vdW-DF2, all of them were too strong. RPBE's error is mostly that of NH₃ and two alkanes, which it binds too weakly or not at all. In rev-vdW-DF2, 7 differences between them of over 0.2 eV (0.61 on average) were 25% off, and 100% had the right sign. So rev-vdW-DF2 missed our pass mark (0.2 eV and 25%, with differences under 50% off and 85% right in sign). Trends between faces are barely tested. No measured case had a halogen, a precursor or a large ligand, or was on Mo or a compound.", "That check is of clean faces. Among spectators only two values were checked, water's binding among O on Ru and CO's barrier to burning among O on Rh (with 0.44 of a layer, against the measured 0.5), and the mean absolute error was 0.18 eV (20% of the mean size) in rev-vdW-DF2, 0.33 (37%) in r²SCAN+rVV10, 0.18 (21%) in optB88-vdW and 0.27 (30%) in RPBE. These are too few for a pass.", "A lower arrangement may exist. A fragment that is no step's reactant has seldom had such a start.", "Of 161 random states and tops on covered faces, a search twice as long from another seed found one lower by over 0.1 eV for 29 (18%), by 1.12 eV at most, and only a higher one for 25. It found one for 1 of the 2 that had none.", "In 14 random cases with no spin in the narrower cells, VASP's r²SCAN+rVV10 gave the saddles' heights over their two ends within 0.008 eV of this program's on average (1.0% of their mean size), and 0.04 eV at worst."], "search": "The learned potential PET-MAD relaxed 112 starts, and then 64 changes to the lowest. The starts brought the free molecule down onto the layer or into a hole in it, or took its poses from the clean face, so a lower form may lie behind a barrier. Another learned potential relaxed the lowest again. DFT relaxed 5 of the proposed structures.", "reaction": "Si3H8(g) → Si3H8*", "its_energy_eV": {"covered": {"rev-vdW-DF2": -0.36, "r²SCAN+rVV10": -0.37, "optB88-vdW": -0.52, "RPBE": 0.33, "range": "0.85 eV, 215% of their mean size (0.16 eV without RPBE)", "signs": "differ, but only by RPBE's"}, "clean": {"rev-vdW-DF2": -0.48, "r²SCAN+rVV10": -0.51, "optB88-vdW": -0.59, "RPBE": 0.3}}, "rise_from_the_clean_face_eV": {"rev-vdW-DF2": 0.12, "r²SCAN+rVV10": 0.15, "optB88-vdW": 0.07, "RPBE": 0.03, "range": "0.12 eV, of values near zero (0.08 eV without RPBE)", "signs": "too near zero to tell"}, "in_rev-vdW-DF2": {"bonded": "it lies clear of the slab", "bonded_on_the_clean_face": "no bond to the slab", "bonds_to_the_slab_Å": "none, and the nearest contact is 3.59 Å", "own_bonds_Å": {"Si1–H2": 1.49, "Si1–H3": 1.5, "Si1–H4": 1.49, "Si1–Si5": 2.35, "Si5–H6": 1.5, "Si5–H7": 1.5, "Si5–Si8": 2.35, "Si8–H9": 1.5, "Si8–H10": 1.49, "Si8–H11": 1.49}, "bader_charge_e": 0.02, "bader_charges_e": {"Si1": 1.94, "Si5": 1.29, "Si8": 1.93}, "work_function_eV": {"the_layer_alone": 5.53, "with_it": 5.57}, "wavenumbers_cm-1": "33 33 43 51 57 95 116 118 134 370 383 419 428 450 547 578 683 685 845 859 898 913 915 920 922 2122 2132 2140 2144 2152 2154 2155 2157", "to_the_nearest_spectators_Å": ["H9–Cl(l) 3.44", "Si5–Cl(l) 3.63", "Si5–Cl(l) 3.72"], "structure_Å": "Si1 0.00 0.00 4.22; H2 0.90 -1.19 4.27; H3 0.58 0.99 3.27; H4 -0.04 0.61 5.58; Si5 -2.18 -0.61 3.60; H6 -2.31 -0.75 2.12; H7 -3.12 0.47 4.05; Si8 -2.79 -2.63 4.63; H9 -2.02 -3.77 4.05; H10 -2.49 -2.56 6.10; H11 -4.25 -2.91 4.47; Cl(l) -2.12 -5.39 1.01; Cl(l) 0.01 -2.75 1.65; Cl(l) -1.81 2.51 1.62"}, "run_times": ["a search for a fragment's layers with the learned potential PET-MAD (120 atoms): 2,849 s on 16 vCPUs (AMD EPYC).", "anneals by molecular dynamics, and relaxations with a learned potential, and not DFT (106 atoms): 111 s on one shared H100.", "relaxations with a learned potential, and not DFT, 2 runs (106 to 117 atoms): 1 s each on one shared H100.", "rev-vdW-DF2 relaxation of a slab in our DFT code, 10 runs (106 to 117 atoms): 118 to 1,017 s each on 16 vCPUs (AMD EPYC, Intel Xeon).", "rev-vdW-DF2 single point on a slab in our DFT code, with a search for lower electronic states, 4 runs (106 to 117 atoms): 56 to 606 s each on 16 vCPUs (AMD EPYC, Intel Xeon).", "a search for a fragment's poses with the learned potential PET-MAD (107 atoms): 632 s on 16 vCPUs (AMD EPYC).", "a search for a fragment's poses among spectators with the learned potential PET-MAD (117 atoms): 668 s on 16 vCPUs (AMD EPYC).", "r²SCAN+rVV10 single point on a slab in our DFT code, with a search for lower electronic states, 2 runs (106 to 117 atoms): 271 to 297 s each on 16 vCPUs (AMD EPYC, Intel Xeon).", "optB88-vdW single point on a slab in our DFT code, with a search for lower electronic states, 2 runs (106 to 117 atoms): 74 to 121 s each on 16 vCPUs (AMD EPYC, Intel Xeon).", "RPBE single point on a slab in our DFT code, with a search for lower electronic states, 2 runs (106 to 117 atoms): 40 to 47 s each on 16 vCPUs (AMD EPYC).", "rev-vdW-DF2 force constants of an adsorbate by finite differences in our DFT code, 2 runs (117 atoms): 663 to 706 s each on 16 vCPUs (AMD EPYC)."]}